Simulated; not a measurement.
{"fragment": "Ni(CH3C(CH2)CH3)Cl", "formula": "NiC4H8Cl", "face": "NiAl(100)", "about": "Part of a network of reactions for the thermal atomic layer deposition of NiAl on itself. The slab was cut from the crystal at rev-vdW-DF2's lattice (a = 2.881 Å), and is 8.6 Å thick, with its lowest 57% of atoms held and Al outermost. In rev-vdW-DF2 its surface energy is 26% above that of the lowest face that was tried, (110), at chemical potentials midway between those of the film's equilibria with its two neighbouring solids. In rev-vdW-DF2's tests of this slab with Cl, CO and an adatom, a finer k-mesh than the energies' moved an energy of adsorption by up to 0.02 eV (1.4%), a wider cell (where the site was the same) by 0.007 eV (0.4%), and more held layers by 0.03 eV (1.9%), where the percentages are of those energies' mean size.", "method": "Plane-wave PAW DFT. rev-vdW-DF2 made the structures and vibrations, from starts that learned potentials proposed, and r²SCAN+rVV10, optB88-vdW and RPBE are single points on those structures. optB88-vdW is close kin to rev-vdW-DF2, so their agreement shows little, and RPBE has no dispersion, so it binds large fragments too weakly. A star marks what is adsorbed. Each fragment is alone in its cell on a clean face, where a film that grows is crowded and rough. Energies are electronic, with no zero-point energy unless they say so. The slab is Al48Ni36, with its lowest 48 atoms held, in a cell of 1.00 nm² by 27.5 Å, with a dipole correction. Its k-mesh is 2×2 shifted for structures and 3×3 shifted for energies, which are extrapolated from a Gaussian smearing of 0.2 eV. Each energy had a search for lower electronic states. rev-vdW-DF2's also tested for a magnet, and the other methods have spin only where it found one. Free molecules and solids were relaxed in rev-vdW-DF2 too, in cells and meshes of their own, and each method has one cutoff for them and the slab. Atoms count as bonded within 1.22 times the sum of their covalent radii plus 0.1 Å, and hollows of different stacking aren't told apart. Wavenumbers are with the slab held still, so by the reduced mass the stretch of a bond to one of its atoms is too low, by up to about half where that atom is much the lighter.", "search": "The learned potential PET-MAD relaxed 112 starts, which were made by docking it at random sites. It then tried 96 changes to the lowest. Another learned potential relaxed 144 more starts. DFT relaxed 5 of the proposed structures.", "known_errors": ["Against 9 binding energies of H, O and small molecules on Ru, Rh and Ir, derived from measurements, the mean absolute error was 0.33 eV (29% of the mean size) in rev-vdW-DF2, 0.49 (43%) in r²SCAN+rVV10, 0.33 (29%) in optB88-vdW and 0.29 (25%) in RPBE. In rev-vdW-DF2, all of them were too strong. RPBE's error is mostly that of NH₃ and two alkanes, which it binds too weakly or not at all. In rev-vdW-DF2, 7 differences between them of over 0.2 eV (0.61 on average) were 25% off, and 100% had the right sign. So rev-vdW-DF2 missed our pass mark (0.2 eV and 25%, with differences under 50% off and 85% right in sign). Trends between faces are barely tested. No measured case had a halogen, a precursor or a large ligand, or was on Mo or a compound.", "In all 26 whole reactions that were checked against tabulated enthalpies (of metal halides, carbonyls and RuO₄), all four methods put the way from the gaseous precursor to the film too far uphill, by a mean 1.6 to 1.9 eV a molecule (47% to 57% of the mean size). Their spread doesn't show this error, and how it's shared among the steps is unknown.", "A random 75 early fragments were searched again, about three times as hard and from another seed. In rev-vdW-DF2 that found a state over 0.1 eV lower (3% of a mean formation energy) in 6 of them, by at most 0.8 eV. The larger ones among them had had about 50 to 65 starts on PET-MAD, where later ones have 112."], "first_starts_that_became_something_else_on_PET-MAD": {"NiCl* + CH3C(CH2)CH3*": 2}, "formation_energy_eV": {"reaction": "Ni(solid) + 4 CH4(g) + HCl(g) → Ni(CH3C(CH2)CH3)Cl* + 4.5 H2(g)", "rev-vdW-DF2": -0.31, "r²SCAN+rVV10": -0.07, "optB88-vdW": -0.48, "RPBE": 1.36, "range": "1.84 eV, 332% of their mean size (0.41 eV without RPBE)", "signs": "differ, but only by RPBE's"}, "in_rev-vdW-DF2": {"bonded": "Ni to 4 Al and 1 Ni; C to 1 Al (×2); Cl to 1 Al", "bonds_to_the_slab_Å": {"Ni1–Al(s)": [2.34, 2.36, 2.4, 2.48], "Ni1–Ni(s)": [2.73], "C2–Al(s)": [2.08], "C5–Al(s)": [2.09], "Cl14–Al(s)": [2.29]}, "own_bonds_Å": {"C2–C5": 1.57, "C5–C6": 1.53, "C5–C10": 1.53, "Ni1–Cl14": 2.34}, "bader_charge_e": -3.13, "bader_charges_e": {"Ni1": -1.08, "C2": -0.62, "C5": -0.53, "C6": 0.0, "C10": 0.02, "Cl14": -0.75}, "work_function_eV": {"clean": 4.22, "with_it": 4.3}, "d_band_centre_of_the_bonded_atoms_when_clean_eV": -1.98, "largest_move_of_a_slab_atom_Å": 0.17, "poses_and_their_eV_above_it_on_the_structures_mesh": [["Ni to 4 Al and 1 Ni; C to 1 Al (×2); Cl to 1 Al", 0.0], ["Ni to 4 Al and 1 Ni; C to 1 Al; Cl to 1 Al", 0.15]], "structure_Å": "Ni1 0.00 0.00 1.30; C2 -2.24 -0.09 2.07; H3 -1.47 0.34 2.76; H4 -2.45 -1.09 2.48; C5 -3.51 0.82 2.10; C6 -3.16 2.18 2.72; H7 -2.34 2.69 2.18; H8 -4.03 2.86 2.76; H9 -2.79 2.05 3.76; C10 -4.58 0.15 2.97; H11 -4.21 -0.01 4.00; H12 -5.50 0.76 3.03; H13 -4.87 -0.84 2.57; Cl14 0.54 -2.01 2.36; Ni(s) 0.08 -0.13 -1.42; Al(s) 0.51 -2.09 0.07; Al(s) -0.28 1.92 -0.02; Al(s) 2.04 0.38 0.09; Al(s) -1.94 -0.46 0.04; Al(s) -4.26 1.10 0.17"}, "notes_on_the_results": {"doubts": ["It is 0.15 eV higher in rev-vdW-DF2 in the lowest pose found with no bond past the usual limit."]}, "run_times": ["a search for a fragment's poses with the learned potential PET-MAD (98 atoms): 1,066 s on 16 vCPUs (Intel Xeon).", "relaxations with a learned potential, and not DFT (98 atoms): 35 s on one shared H100.", "rev-vdW-DF2 relaxation of a slab, 6 runs (84 to 98 atoms): 53 to 353 s each on 16 vCPUs (AMD EPYC, Intel Xeon).", "rev-vdW-DF2 single point on a slab, with a search for lower electronic states, 3 runs (84 to 98 atoms): 37 to 282 s each on 16 vCPUs (AMD EPYC, Intel Xeon).", "r²SCAN+rVV10 single point on a slab, with a search for lower electronic states, 2 runs (84 to 98 atoms): 130 to 174 s each on 16 vCPUs (AMD EPYC).", "optB88-vdW single point on a slab, with a search for lower electronic states, 2 runs (84 to 98 atoms): 73 to 96 s each on 16 vCPUs (Intel Xeon).", "RPBE single point on a slab, with a search for lower electronic states, 2 runs (84 to 98 atoms): 37 to 44 s each on 16 vCPUs (AMD EPYC, Intel Xeon).", "rev-vdW-DF2 force constants of an adsorbate by finite differences in the DFT code, 3 runs (98 atoms): 394 to 549 s each on 16 vCPUs (AMD EPYC, Intel Xeon)."]}